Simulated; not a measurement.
{"title": "Diffusion of Cr through Zr, as an interstitial", "series": ["Cr in elemental metals, between the sites", "Guests in Zr, between the sites"], "method": "Plane-wave PAW DFT in our DFT code, in a neutral periodic cell of the ideal crystal, of fixed size, at 0 K, with no zero-point energy or spin–orbit coupling. The learned potential PET-MAD-S 1.6 proposed starting structures, and gives none of the values. r²SCAN relaxed them with quicker settings: a 2×2×2 k-mesh, a smearing of 0.2 eV, coarser grids, larger cores for a host's late metals, and plane waves that fade out around 390 eV. r²SCAN's energies are single points at those structures, on a 5×5×4 mesh (interpolated from a coarser one) with that cutoff at 510 eV and a search for lower electronic and magnetic states, and are extrapolated from a smearing of 0.1 eV to none. PBEsol, RPBE and optB86b-vdW gave single points on the coarse mesh, with spin only where r²SCAN has moments and with those structures stretched to each one's own lattice, and take r²SCAN's correction for the mesh.", "search": "The potential found 5 forms and tried 25 paths between them. r²SCAN then made 15 relaxations, screened the saddles that could matter by single points, and made 6 climbing-image elastic bands, from bent starts. No saddle's vibrations were calculated. The search lets the guest push out a host atom that stays near, but adds no other defect to the ideal crystal. This is diffusion through the perfect lattice, while in a real film grain boundaries are often much faster.", "definitions": "The migration barrier is the highest saddle of the lowest path found on which the guest can travel without end, over the defect's lowest form. The highest saddle over the guest's own element is the solution energy plus the barrier. The guest comes from body-centred cubic Cr, begun antiferromagnetic, whose atoms' moments, in μB, are 2.5 in r²SCAN, 0.0 in PBEsol, 1.4 in RPBE and 0.8 in optB86b-vdW. A relaxation volume is by how much the defect would swell the crystal at a fixed shape (which the bulk modulus also assumes), and directions are on the conventional cell's three axes.", "known_errors": "Against measurements, the main method's activation energies, by the lower of both routes, were 24% off on average (0.28 eV, and at worst 56% too low, for Ni in Zr) for 5 fast diffusers in Ti and Zr. Differences between guests in one host were off by 0.26 eV, which is 26% of their mean size, and 6 of the 6 over 0.3 eV had the right sign. That misses our mark for the values. The barrier wasn't checked apart from the other terms. In tests, a final mesh 1.6 times as dense moved 9 barriers by 0.01 eV on average (0.4% of their size, and 0.03 eV at most), and 21 vacancies' formation energies by 0.03 eV on average (1.4% of their size, and 0.13 eV at most). Cells of twice the size moved 14 barriers by 0.09 eV on average (3.0% of their size, and 0.39 eV at most), and 12 vacancies' formation energies by 0.07 eV on average (2.3% of their size, and 0.29 eV at most). VASP in our DFT code's place moved 7 barriers by 0.01 eV on average (0.3% of their size, and 0.02 eV at most), and 4 vacancies' formation energies by 0.01 eV on average (0.3% of their size, and 0.02 eV at most). The search can miss a lower path or form. Of 53 routes that a test searched again, twice as hard and with other potentials, 4 ended with a saddle or a resting form over 0.1 eV lower, and 2 with one that much higher, by up to 23% of the barrier. ", "host": {"name": "Zr", "structure": "hexagonal close-packed", "space_group": "P6_3/mmc (194)", "r²SCAN lattice constants, Å": [3.245, 3.245, 5.155], "r²SCAN bulk modulus, GPa": 95, "supercell": "96 sites, at least 12.98 Å from their images"}, "values": {"migration barrier, eV": {"r²SCAN": 0.18, "PBEsol": 0.14, "RPBE": 0.07, "optB86b-vdW": 0.09}, "solution energy, eV": {"r²SCAN": 2.36, "PBEsol": 2.03, "RPBE": 2.13, "optB86b-vdW": 2.04}, "highest saddle over the guest's own element, eV": {"r²SCAN": 2.54, "PBEsol": 2.17, "RPBE": 2.19, "optB86b-vdW": 2.13}, "highest saddle over the guest on a host's site, eV": {"r²SCAN": 1.74, "PBEsol": 0.84, "RPBE": 1.23, "optB86b-vdW": 0.92}, "directions": "That barrier is for travel along [0 0 1] or any equivalent. No way in all three dimensions was established.", "agreement": "r²SCAN, PBEsol, RPBE and optB86b-vdW put the migration barrier from 0.07 to 0.18 eV, a spread of 61% of r²SCAN's value."}, "rates": {"about": "Each is log₁₀ of a rate in s⁻¹, as ν exp(−E/kT) with that functional's energy. ν is 3.5 THz, the frequency in a sine-shaped well of the limiting hop's r²SCAN height, length and mass. That leaves out the entropy and the number of equivalent hops, which can add two or more decades, and an error of 0.1 eV is 0.75 decades at 400 °C. Where the barrier is under a few kT, this law doesn't hold.", "one interstitial's passages over the highest saddle": {"100 °C": {"r²SCAN": 10.1, "PBEsol": 10.6, "RPBE": 11.7, "optB86b-vdW": 11.3}, "400 °C": {"r²SCAN": 11.2, "PBEsol": 11.5, "RPBE": 12.1, "optB86b-vdW": 11.8}, "800 °C": {"r²SCAN": 11.7, "PBEsol": 11.9, "RPBE": 12.2, "optB86b-vdW": 12.1}}}, "the lowest form, in r²SCAN": {"form": "The guest lies off the sites, 1.81 Å from the nearest.", "guest's nearest atoms' distances, Å": {"Zr": [2.26, 2.29, 2.3]}, "guest's moment, μB": 1.34, "relaxation volume, Å³": 13.6, "guest's moment in the other methods, μB": {"PBEsol": 0.0, "RPBE": 0.0, "optB86b-vdW": 0.0}, "atoms around the guest (x y z from it, Å)": "Zr -1.94 -1.15 0.00; Zr 0.10 2.29 0.00; Zr 2.03 -1.08 0.00; Zr -1.53 0.94 -2.54; Zr -1.53 0.94 2.54; Zr 0.07 -1.83 -2.53; Zr 0.07 -1.83 2.53; Zr 1.67 0.95 -2.53; Zr 1.67 0.95 2.53"}, "the highest saddle, in r²SCAN": {"on a hop in which": "the guest moves 1.29 Å", "guest's nearest atoms' distances, Å": {"Zr": [2.44, 2.44, 2.44, 2.68, 2.68, 2.69]}, "guest's moment, μB": 0.0, "relaxation volume, Å³": 13.3, "atoms around the guest (x y z from it, Å)": "Zr -1.95 1.12 -0.95; Zr 1.96 1.11 -0.95; Zr 0.02 -2.25 -0.95; Zr 0.00 1.86 1.93; Zr -1.61 -0.93 1.93; Zr 1.62 -0.93 1.93; Zr 0.01 3.69 -0.66; Zr -3.19 -1.85 -0.66"}, "path": {"about": "Energies here are r²SCAN's with the quicker settings, over form A, which is the lowest with the final ones. These hops can be repeated without end, and each round advances the guest by 2.58 Å along [0 0 1] on average.", "forms": {"A": {"energy, eV": 0.0, "form": "The guest lies off the sites, 1.81 Å from the nearest."}, "B": {"energy, eV": 0.0, "form": "The guest lies off the sites, 2.27 Å from the nearest."}}, "hops": [{"from": "A", "to": "B", "in which": "the guest moves 1.29 Å", "top, eV": 0.22}, {"from": "B", "to": "A", "in which": "the guest moves 1.29 Å", "top, eV": 0.22}]}, "run_times": ["r²SCAN relaxation of the perfect supercell, in our DFT code (96 atoms): 91 s on 16 vCPUs (AMD EPYC).", "r²SCAN single points at the full cutoff, on the fine mesh with a search for lower electronic states, and on the coarse mesh, in our DFT code (96 atoms): 690 s on 32 vCPUs (AMD EPYC).", "single points in PBEsol, RPBE, optB86b-vdW, in our DFT code (96 atoms): 165 s on 8 vCPUs (AMD EPYC).", "relaxations of a reference crystal or molecule in each functional, in our DFT code, 4 runs (2 atoms): 7 to 24 s each on 8 vCPUs (AMD EPYC).", "a search for forms and paths with the learned potential PET-MAD-S 1.6, which only proposes structures (97 atoms): 341 s on 8 vCPUs (AMD EPYC).", "a stretch of the search for the lowest path, which is many r²SCAN relaxations and elastic bands, in our DFT code, 7 runs (97 atoms): 2 to 13,254 s each on 16 vCPUs (AMD EPYC, Intel Xeon).", "r²SCAN single points at the full cutoff, on the fine mesh with a search for lower electronic states, and on the coarse mesh, in our DFT code, 2 runs (97 atoms): 35 to 53 s each on one H100.", "single points in PBEsol, RPBE, optB86b-vdW, in our DFT code (97 atoms): 38 s on one H100."]}